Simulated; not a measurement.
{"formula": "EuRhIn", "space_group": "Pnma", "property": "magnetic moments under pressure", "method": {"name": "r²SCAN, from cells of slightly less and more volume with the shape and atoms relaxed, at 0 K", "program": "dft", "known_error": "In our tests of r²SCAN on three strongly magnetic metals, the net moment's fall with pressure was within 12% of the measured one in two of them, but three times too small in YFe₂, and in 29 crystals whose d ln m/d ln V was 1 or more, another meta-GGA found no magnetic order in half, and typically differed by a factor of two in the rest."}, "notes": ["The remaining notes are on the crystal's structure and ground state.", "r²SCAN puts Eu's filled 4f levels too high, which narrows the gap of a compound of divalent Eu or closes it, and its volume can be 5% too small.", "r²SCAN can choose the wrong magnetic order in a metal."], "caution": "The crystal's structure or ground state is in some doubt; see the notes after the results.", "structure": {"cell": {"a": 7.371, "b": 4.327, "c": 8.475}, "sites": [["Eu", "4c", 0.0295, 0.25, 0.1769], ["Rh", "4c", 0.2715, 0.25, 0.8722], ["In", "4c", 0.1444, 0.25, 0.5628]], "relaxed_in": "r²SCAN", "starting_structure": "a calculated one from the Materials Project"}, "values": {"log_moment_slope_with_log_volume": 0.06, "hydrostatic_bulk_modulus_GPa": 77.3}, "ground_state": {"method": "r²SCAN", "program": "dft", "energy_above_hull_meV_per_atom": 0, "magnetic_order": "ferromagnetic"}, "notes_on_the_results": {"notes": ["With 2% less and more volume (steps of 0.02 in ln V), and the shape and atoms relaxed, in the same magnetic order, the pressure changes by +1.62 and −1.47 GPa, which is a bulk modulus of 77.3 GPa. Each 1% of volume changes a by 0.42%, b by 0.40% and c by 0.19%.", "The integral of the spin density's size, which is 2.41 μB per atom, changes by −0.12% when squeezed and by +0.11% when stretched, so d ln m/d ln V is 0.06. The net moment changes by −0.010 and +0.010 μB per formula unit.", "The remaining notes are on the crystal's structure and ground state.", "Learned potentials relaxed some other structures of this formula and put them higher, and DFT didn't calculate them, so one may still be lower."]}, "run_times": {"this_property": ["r²SCAN relaxation in a fixed cell, 6 runs (12 atoms, 320 k-points, spin-polarised): from 33 s (1 step) to 74 s (4 steps) on 16 vCPUs (AMD EPYC), summing to 5.6 min."]}}